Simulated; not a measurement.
{"formula": "Ga2SbP", "space_group": "I-42d", "property": "point defect", "of": {"defect": "O on Sb's site"}, "method": {"name": "HSE06 supercell at one k-point, with the atoms held where r²SCAN left them after a search in PBEsol, and corrected for its size", "program": "VASP 6.6.1, with our DFT code for the band gap and the permittivities, and pydefect 0.10.1 for the correction"}, "notes": ["Only the nearest neighbours are listed, so longer bonds may be left out.", "The remaining notes are on the crystal's structure and ground state.", "The gap in r²SCAN is typically 20 to 30% too narrow, by our tests.", "With spin–orbit coupling a gap in r²SCAN is usually too narrow, so it needn't be nearer the real one than the gap without."], "values": {"host_band_gap_eV": 1.6, "stable_charges": [1, -1], "transition_levels": [{"charges": "+1/-1", "above_valence_band_eV": 0.76, "below_conduction_band_eV": 0.84}]}, "structure": {"cell": {"a": 5.795, "c": 11.494}, "sites": [["Ga", "8d", 0.2872, 0.25, 0.125], ["Sb", "4a", 0, 0, 0], ["P", "4b", 0, 0, 0.5]], "relaxed_in": "r²SCAN", "starting_structure": "a calculated one from the Alexandria database"}, "ground_state": {"method": "r²SCAN", "program": "our DFT code", "energy_above_hull_meV_per_atom": 37, "magnetic_order": "none"}, "notes_on_the_results": {"notes": ["Charges from +1 to −3 were calculated, in a supercell of 48 atoms whose images lie 10.8 Å apart. There, at one mean-value k-point, away from Γ, VASP relaxed 19 defect structures with PBEsol, and then, with r²SCAN, the best at each charge that the defect held. A relaxation stops, often at its first step in the second functional, once it is predicted to gain under 4 meV more in the first or 8 meV in the second, and that gain is counted. One that runs out of steps may have up to 50 meV left. The size correction (after Kumagai and Oba) uses a static permittivity of 14.0.", "VASP then ran HSE06 on five of the defect's structures and on the perfect cell, with the atoms held. Those are the states that were stable in r²SCAN or might become so, and the hybrid hasn't tested any other charge. The valence-band top is the perfect cell's highest level, moved by r²SCAN's step from its k-point to the true top, and the gap of 1.6 eV is HSE06's by our DFT code. These values leave out spin–orbit coupling, which narrows the ground state's gap by 0.10 eV.", "As the Fermi level rises through the gap, the defect's charge goes from +1 to −1. (+1/−1) lies 0.76 eV above the valence-band top and 0.84 eV below the conduction-band bottom. It takes more than one electron at once (negative U), and there the charge 0 lies 0.16 eV higher.", "Counting from the valence-band top, the study from r²SCAN's energies, in the same gap, has (+1/−1) at 0.62 eV; (−1/−2) at 1.55 eV. Not all of that study's levels are settled.", "At a charge of +1, it has 3 Ga at 2.02 to 2.06 Å, where Sb had 4 Ga at 2.63 Å (of which 1 Ga is now 3.66 Å away), and lies 0.6 Å off the site. At a charge of −1, it has 3 Ga at 1.97 to 2.05 Å, where Sb had 4 Ga at 2.63 Å (of which 1 Ga is now 3.25 Å away), and lies 0.7 Å off the site, and one Ga atom has moved 1.5 Å towards the defect's site."], "on_the_method": {"known_error": "Twenty donors' levels were 0.13 eV from measured ones on average, but the eight deeper than 0.1 eV were 0.3 off and the worst 1.2."}}, "run_times": {"this_property": ["Our DFT code, r²SCAN single point (8 atoms, 75 k-points): 10 s on 4 vCPUs (Intel Xeon Platinum 8259CL).", "Our DFT code, HSE06 single point with band energies (8 atoms, 75 k-points, bands at 3 k-points): 62 s on 16 vCPUs (Intel Xeon).", "Our DFT code, r²SCAN single point with band energies (8 atoms, 5×5×5 k-mesh, bands at 4 k-points): 13 s on 4 vCPUs (Intel Xeon Platinum 8259CL).", "Our DFT code, r²SCAN DFPT Γ-point phonons, permittivity and Born charges with their ground state (8 atoms, 147 k-points, 9×9×9 k-mesh for the density and further k-points of its own for the field's response): 66 s on 16 vCPUs (AMD EPYC).", "pydefect, finite-size charge corrections, 23 runs: 2 to 3 s each on 4 vCPUs (Intel Xeon), summing to 54 s.", "Its runs, timed or not, include those on the perfect crystal, and the semilocal search for the defect's structures."]}}